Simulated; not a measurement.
{"formula": "Al(OH)2I·2H2O", "space_group": "C2/c", "property": "surface energy and band edges", "of": {"face": "(0 1 0)", "termination": "2 H, with 2 O at 0.70 Å beneath it as cut"}, "method": {"name": "r²SCAN+rVV10 on a slab, with HSE06 for the band edges that are marked so", "program": "dft", "known_error": "In our tests on ten faces, ionisation energies were on average 0.4 eV off in HSE06 and 0.8 in r²SCAN, and up to 1.1 and 1.7 too low (MgO), and seven faces' affinities 0.3 and 0.4 eV off on average, and up to 0.9 and 1.2; the surface energy is untested."}, "notes": ["The band edges are the crystal's own, and leave out the face's states in the gap.", "Layers, chains or molecules can stay where the learned potential left them, with forces under the limit, so the outer atoms' moves are unsure.", "The cut breaks only long contacts, 9.5 H–I (2.49 Å) per nm², for the two new faces together.", "The slab is bare and stoichiometric. A learned potential (PET-OMat) chose its cut and starting positions, from which r²SCAN+rVV10 relaxed it, with its middle held. A reconstruction may have been missed.", "The remaining notes are on the crystal's structure and ground state.", "The gap in r²SCAN+rVV10 is typically 20 to 30% too narrow, by our tests.", "With spin–orbit coupling a gap in r²SCAN+rVV10 is usually too narrow, so it needn't be nearer the real one than the gap without."], "structure": {"cell": {"a": 9.546, "b": 13.448, "c": 5.171, "beta": 121.73}, "sites": [["Al", "4e", 0, 0.0489, 0.25], ["O", "8f", 0.122, 0.0396, 0.6691], ["O", "8f", 0.1388, 0.1605, 0.2744], ["H", "8f", 0.0899, 0.2127, 0.1188], ["H", "8f", 0.2239, 0.0721, 0.8126], ["H", "8f", 0.2455, 0.1457, 0.2998], ["I", "4e", 0, 0.6468, 0.25]], "relaxed_in": "r²SCAN+rVV10", "starting_structure": "a measured one from the Crystallography Open Database", "slab": {"atoms": 72, "thickness_A": 20.2, "surface_cell": {"a": 5.17, "b": 8.12, "gamma": 91.1}}}, "values": {"surface_energy_J_per_m2": 0.3, "ionisation_energy_eV": 6.48, "electron_affinity_eV": 1.62, "ionisation_energy_hse06_eV": 6.86, "electron_affinity_hse06_eV": 1.33, "gap_at_face_eV": 4.1, "filled_surface_states_above_valence_top_eV": 0.66, "empty_surface_states_below_conduction_bottom_eV": 0.1, "tensile_surface_stress_averaged_over_directions_N_per_m": 0.3, "outer_atoms_move_out_from_slab_middle_A": {"H": -0.26}}, "ground_state": {"method": "r²SCAN+rVV10", "program": "dft", "energy_above_hull_meV_per_atom": 0, "magnetic_order": "none"}, "notes_on_the_results": {"notes": ["The values leave out spin–orbit coupling, which takes the crystal's gap from 4.86 to 4.62 eV, and can move both band edges."]}, "run_times": {"this_property": ["The learned potential PET-OMat, first guess at the structure, which DFT may not use (24 atoms): 10 s on 4 vCPUs (AMD EPYC).", "The learned potential PET-OMat, screening and relaxations of candidate slabs, 3 runs (at most 128 atoms): from 3.2 min (1 face) to 13 min (13 faces) on 16 vCPUs (AMD EPYC), summing to 20 min.", "r²SCAN+rVV10 relaxation in a fixed cell, 6 runs (8 k-points, cell with vacuum): from 18 s (48 atoms, 6 steps) to 44 s (72 atoms, 11 steps) on 16 vCPUs (AMD EPYC), summing to 3.1 min.", "r²SCAN+rVV10 single point, 9 runs (cell with vacuum): from 9 s (48 atoms, 6 k-points) to 38 s (120 atoms, 8 k-points) on 16 vCPUs (AMD EPYC), summing to 2.4 min.", "r²SCAN+rVV10 single point, 3 runs (24 atoms, 48 k-points): 12 to 14 s each on 4 vCPUs (AMD EPYC), summing to 39 s.", "r²SCAN+rVV10 single point with band energies, 3 runs (cell with vacuum): from 32 s (72 atoms, 12 k-points, bands at 29 k-points) to 56 s (120 atoms, 8 k-points, bands at 18 k-points) on 16 vCPUs (AMD EPYC), summing to 2.1 min.", "r²SCAN+rVV10 single point with band energies, 2 runs (24 atoms, bands at 1 k-point): 7 s (24 k-points) and 7 s (36 k-points) on 4 vCPUs (AMD EPYC).", "HSE06 single point with band energies (24 atoms, 24 k-points, bands at 2 k-points): 13 s on 16 vCPUs (AMD EPYC).", "HSE06 single point, 3 runs (cell with vacuum): from 29 s (48 atoms, 6 k-points) to 49 s (72 atoms, 3 k-points) on 16 vCPUs (AMD EPYC), summing to 2.0 min.", "Together these used 8.0 vCPU-hours.", "These runs were for 3 cuts of its faces together."]}}